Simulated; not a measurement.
{"formula": "La5NiGa2", "space_group": "Pbam", "property": "Bader charges", "method": {"name": "r²SCAN, with Bader's analysis of the density", "program": "our DFT code", "known_error": "In our tests on over 100 crystals, our DFT code's and VASP's mean charges of an element differed by 0.01 e in the median, and by about 0.3 e at most, in perchlorates, where our DFT code's match a calculation with all the electrons."}, "notes": ["Sites are numbered by element in the order of the structure's list, and are given only where an element's atoms differ by 0.05 e or more.", "A Bader charge is not an oxidation state: in a salt it's usually smaller, and in an alloy it also counts how the atoms share the space.", "Our own script averages the atoms' charges, and gives any maximum of the density on a bond between two like atoms of a non-metal or metalloid to those atoms.", "Electrons between the atoms, as in an electride, count as an atom's unless the density has a maximum there."], "structure": {"cell": {"a": 7.858, "b": 12.279, "c": 4.815}, "sites": [["La", "2a", 0, 0, 0], ["La", "4g", 0.1366, 0.2979, 0], ["La", "4h", 0.1809, 0.5801, 0.5], ["Ni", "2c", 0, 0.5, 0], ["Ga", "4h", 0.0814, 0.8366, 0.5]], "relaxed_in": "r²SCAN", "starting_structure": "a calculated one from the Alexandria database"}, "values": {"mean_charges_e": {"La": 1.02, "Ni": -1.7, "Ga": -1.71}, "charges_of_unlike_sites_e": {"La1": 0.92, "La2": 1.09, "La3": 1.01}, "mean_basin_volumes_Å3": {"La": 27.3, "Ni": 27.6, "Ga": 34.2}}, "ground_state": {"method": "r²SCAN", "program": "our DFT code", "energy_above_hull_meV_per_atom": 25, "magnetic_order": "none"}, "run_times": {"this_property": ["Our DFT code, r²SCAN single point with Bader charges (16 atoms, 192 k-points): 29 s on 16 vCPUs (AMD EPYC)."]}}